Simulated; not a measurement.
{"formula": "Fe3BO6", "space_group": "Pnma", "property": "band gap and magnetic moments under pressure", "method": {"name": "r²SCAN+U (U = 2.5 eV on Fe), from cells of slightly less and more volume with the shape and atoms relaxed, at 0 K", "program": "dft", "known_error": "In our tests of r²SCAN on nine mostly stiff crystals without moments, the gap's dE/d ln V was on average 1.0 eV from the measured one and its dE/dP 7 meV per GPa, though a soft crystal's error per GPa can be many times that, and those tests say nothing of a magnet's slopes."}, "notes": ["The remaining notes are on the crystal's structure and ground state.", "In our tests on oxides, the gap in r²SCAN with a U missed measured ones by 0.5 eV on average, and was about as often too wide as too narrow.", "r²SCAN+U can choose the wrong magnetic order, or give one to a crystal that really has none."], "caution": "Some of these results are doubtful; see the notes after them.", "structure": {"cell": {"a": 10.06, "b": 8.549, "c": 4.474}, "sites": [["Fe", "4c", 0.0874, 0.25, 0.0256], ["Fe", "8d", 0.1288, 0.5646, 0.5195], ["B", "4c", 0.2827, 0.25, 0.5894], ["O", "4c", 0.2814, 0.25, 0.2684], ["O", "4c", 0.4189, 0.25, 0.7249], ["O", "8d", 0.0348, 0.0824, 0.2656], ["O", "8d", 0.2148, 0.1119, 0.7342]], "relaxed_in": "r²SCAN+U (U = 2.5 eV on Fe)", "starting_structure": "a measured one from the Crystallography Open Database"}, "values": {"gap_slope_with_pressure_meV_per_GPa": -3.5, "gap_slope_with_log_volume_eV": 0.69, "least_direct_gap_slope_with_log_volume_eV": 0.69, "log_moment_slope_with_log_volume": 0.09, "hydrostatic_bulk_modulus_GPa": 197}, "ground_state": {"method": "r²SCAN+U", "program": "dft", "energy_above_hull_meV_per_atom": 3, "band_gap_eV": 2.19, "magnetic_order": "antiferromagnetic"}, "notes_on_the_results": {"notes": ["With 2% less and more volume (steps of 0.02 in ln V), and the shape and atoms relaxed, in the same magnetic order, the pressure changes by +4.12 and −3.77 GPa, which is a bulk modulus of 197 GPa. Each 1% of volume changes a by 0.35%, b by 0.33% and c by 0.32%.", "The r²SCAN+U gap changes by −16 meV when squeezed and by +12 meV when stretched, so dE/d ln V is 0.69 eV and dE/dP is −3.5 meV per GPa.", "The gap stays direct, so the least direct gap has nearly the same slope.", "The integral of the spin density's size, which is 1.35 μB per atom, changes by −0.19% when squeezed and by +0.17% when stretched, so d ln m/d ln V is 0.09.", "A slope of under 1 eV in the volume is within the method's error, so even its sign is unsure."]}, "run_times": {"this_property": ["r²SCAN+U relaxation in a fixed cell, 6 runs (40 atoms, 108 k-points, spin-polarised): from 47 s (1 step) to 2.3 min (5 steps) on 16 vCPUs (AMD EPYC), summing to 9.9 min.", "r²SCAN+U single point with band energies, 3 runs (40 atoms, 108 k-points, spin-polarised): from 49 s (bands at 47 k-points) to 63 s (bands at 64 k-points) on 16 vCPUs (AMD EPYC), summing to 2.9 min.", "Together these used 3.4 vCPU-hours."]}}